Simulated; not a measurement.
{"formula": "Y3RhIr2Zn2Sn", "space_group": "Amm2", "property": "Bader charges", "method": {"name": "r²SCAN, with Bader's analysis of the density", "program": "our DFT code", "known_error": "In our tests on over 100 crystals, our DFT code's and VASP's mean charges of an element differed by 0.01 e in the median, and by about 0.3 e at most, in perchlorates, where our DFT code's match a calculation with all the electrons."}, "notes": ["A Bader charge is not an oxidation state: in a salt it's usually smaller, and in an alloy it also counts how the atoms share the space.", "Our own script averages the atoms' charges, and gives any maximum of the density on a bond between two like atoms of a non-metal or metalloid to those atoms.", "Electrons between the atoms, as in an electride, count as an atom's unless the density has a maximum there.", "The values leave out spin–orbit coupling."], "values": {"mean_charges_e": {"Y": 1.7, "Rh": -1.28, "Ir": -1.9, "Zn": -0.06, "Sn": 0.08}, "mean_basin_volumes_Å3": {"Y": 14.8, "Rh": 22.4, "Ir": 27.9, "Zn": 16.6, "Sn": 21.3}}, "structure": {"cell": {"a": 3.873, "b": 12.61, "c": 7.246}, "sites": [["Y", "2a", 0, 0, 0], ["Y", "4d", 0, 0.2075, 0.3993], ["Rh", "2a", 0, 0, 0.6038], ["Ir", "4e", 0.5, 0.1667, 0.1031], ["Zn", "4e", 0.5, 0.128, 0.7305], ["Sn", "2b", 0.5, 0, 0.3553]], "relaxed_in": "r²SCAN", "starting_structure": "a calculated one from the Open Quantum Materials Database"}, "ground_state": {"method": "r²SCAN", "program": "our DFT code", "energy_above_hull_meV_per_atom": 43, "magnetic_order": "none"}, "run_times": {"this_property": ["Our DFT code, r²SCAN single point with Bader charges (9 atoms, 540 k-points): 61 s on 4 vCPUs (AMD EPYC)."]}}